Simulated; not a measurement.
{"formula": "La2RhPd", "space_group": "P2_1/m", "property": "orbital make-up of the electronic states", "method": {"name": "r²SCAN, with Löwdin's projections of the states", "program": "our DFT code", "known_error": "In our tests on 61 crystals, our DFT code and VASP agreed within 0.05 eV on a centre and 1 point on a share nine times in ten, but another choice of orbitals often changes a share by 10 to 60% of itself, and typically moves a centre by 0.1 eV, or by 0.3 for an early metal's d and 0.7 for a metal's p."}, "notes": ["Our DFT code projects the states on free atoms' orbitals, made orthogonal by Löwdin's method, and our own script averages over energy, so counts and shares are approximate.", "A shell's centre is the mean energy of the middle 80% of its filled states, over all its element's atoms, and its marks are the means around their 10% and 90% points. Its count includes its share of the bonds, so a formally empty shell has one too.", "Energies are from the Fermi level, and states are counted down to −12 eV, or −17 for La 5d. A shell may have gaps between its marks, so its centre is a mean and needn't be a level. Weight in a distant band can pull a mark far out, and the centre too.", "Densities of states are of both spins, and are converged to about 5%, except beside narrow peaks and in dips. Those at the Fermi level are averaged over about 0.1 eV, so beside a steep edge they take in its tail.", "The rest of the states lies in shells that aren't named, such as most elements' outer s, or in no orbital, as between the atoms. Most metals' empty p shells aren't projected on, so their neighbours' counts and shares take in part of that weight.", "The d shell of La is wide enough to take in part of the neighbours' states, so its weight in the filled states and at the Fermi level can be too high.", "The f shell of La is empty in the free atom, so its count is mixed in from other states, and its weight in the filled states and at the Fermi level depends much on the projection."], "structure": {"cell": {"a": 6.057, "b": 4.309, "c": 8.018, "beta": 109.47}, "sites": [["La", "2e", 0.2262, 0.25, 0.4398], ["La", "2e", 0.2289, 0.25, 0.9236], ["Rh", "2e", 0.689, 0.25, 0.2928], ["Pd", "2e", 0.6723, 0.25, 0.7943]], "relaxed_in": "r²SCAN", "starting_structure": "a calculated one from the Open Quantum Materials Database"}, "values": {"filled_shells": {"La 5d": {"electrons_per_atom": 2.1, "centre_eV": -2.26, "lower_mark_eV": -3.9, "upper_mark_eV": -0.4}, "La 4f": {"electrons_per_atom": 0.2, "centre_eV": -2.1, "lower_mark_eV": -3.6, "upper_mark_eV": -0.4}, "Rh 4d": {"electrons_per_atom": 8.4, "centre_eV": -2.31, "lower_mark_eV": -3.5, "upper_mark_eV": -1.6}, "Pd 4d": {"electrons_per_atom": 9.2, "centre_eV": -3.44, "lower_mark_eV": -3.9, "upper_mark_eV": -2.2}}, "states_at_the_fermi_level_per_eV_per_atom": 0.6, "mean_states_per_eV_per_atom_in_ranges_from_the_fermi_level": {"−1.5 to 0 eV": 0.52, "−0.3 to 0 eV": 0.5, "0 to 0.3 eV": 0.77, "0 to 1.5 eV": 0.92}, "shares_at_the_fermi_level_percent": {"La 5d": 61, "Rh 4d": 7, "La 4f": 6, "Pd 4d": 4, "the rest": 23}, "states_at_the_fermi_level_per_eV_per_atom_of_its_element": {"La 5d": 0.74, "La 4f": 0.071, "Rh 4d": 0.16, "Pd 4d": 0.087}}, "ground_state": {"method": "r²SCAN", "program": "our DFT code", "energy_above_hull_meV_per_atom": 5, "magnetic_order": "none"}, "notes_on_the_results": {"notes": ["Within 1.5 eV of the Fermi level the density of states, per eV and atom and averaged over about 0.1 eV, is highest (1.54) at +1.40 eV. Within 1.5 eV of the Fermi level it is lowest (0.17) at −0.60 eV.", "The remaining notes are on the crystal's structure and ground state.", "The crystal lies 5 meV per atom above another structure of this formula, one built by analogy with a form of Hf₂RhPd, in space group C2/m."]}, "run_times": {"this_property": ["Our DFT code, r²SCAN single point with density of states (8 atoms, 240 k-points, 1,620-point k-mesh for the density of states): 40 s on 16 vCPUs (AMD EPYC)."]}}